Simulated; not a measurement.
{"formula": "Ba2Fe2As4O11", "space_group": "I4/mcm", "property": "electronic permittivity and Born charges", "method": {"name": "HSE06 perturbation theory, with the ions held, on the structure from r²SCAN+U (U = 2.5 eV on Fe), in its magnetic order", "program": "dft", "known_error": "In our tests of HSE06 on 15 magnetic insulators, beside four in which it gave no value or didn't finish, the electronic permittivity was typically 6% from the measured one, and no crystal's mean error was much over 10%, except in two compounds of Eu, whose values were 20 and 51% too high."}, "notes": ["The indices and the reflectance, at normal incidence, hold well below the gap and above the vibrations, and the polarisability is by Clausius and Mossotti's relation. A single permittivity is a mean over directions, and the single index and the reflectance follow from the mean electronic permittivity. The principal indices are listed lowest first, and the birefringence is their spread.", "Tensors have x along a and y in the plane of a and b, and a Born tensor is that of the atom at its site's listed position, with a row for each direction of the field. An element's sites are numbered in the structure's order.", "The structure's stability wasn't tested in HSE06.", "The remaining notes are on the crystal's structure and ground state.", "In our tests on oxides, the gap in r²SCAN with a U missed measured ones by 0.5 eV on average, and was about as often too wide as too narrow.", "r²SCAN+U can choose the wrong magnetic order, or give one to a crystal that really has none."], "values": {"electronic_permittivity": 3.65, "refractive_index": 1.91, "principal_refractive_indices": [1.863, 1.933, 1.933], "birefringence": 0.07, "reflectance_below_the_gap": 0.098, "electronic_polarisability_Å3_per_formula_unit": 34.3, "electronic_permittivity_tensor": [[3.74, 0, 0], [0, 3.74, 0], [0, 0, 3.47]], "born_charges_e": [{"site": "Ba", "mean": 2.82, "tensor": [[2.48, 0.28, 0], [0.28, 2.48, 0], [0, 0, 3.5]]}, {"site": "Fe", "mean": 3.53, "tensor": [[4.05, -0.1, 0], [0.1, 4.05, 0], [0, 0, 2.49]]}, {"site": "As", "mean": 2.58, "tensor": [[2.99, -0.05, 0.08], [-0.05, 2.99, 0.08], [-0.03, -0.03, 1.75]]}, {"site": "O1", "mean": -1.7, "tensor": [[-1.07, 0, 0], [0, -1.07, 0], [0, 0, -2.94]]}, {"site": "O2", "mean": -2.16, "tensor": [[-2.51, 1.41, 0], [1.41, -2.51, 0], [0, 0, -1.45]]}, {"site": "O3", "mean": -2.12, "tensor": [[-1.64, -0.5, -0.13], [-0.71, -3.09, -0.72], [0.03, -0.02, -1.64]]}]}, "structure": {"cell": {"a": 8.694, "c": 16.225}, "sites": [["Ba", "8h", 0.1726, 0.6726, 0], ["Fe", "8f", 0, 0, 0.1396], ["As", "16l", 0.1363, 0.6363, 0.3353], ["O", "4a", 0, 0, 0.25], ["O", "8g", 0, 0.5, 0.1168], ["O", "32m", 0.0763, 0.2089, 0.103]], "relaxed_in": "r²SCAN+U (U = 2.5 eV on Fe)", "starting_structure": "a calculated one from the Open Quantum Materials Database"}, "ground_state": {"method": "r²SCAN+U", "program": "dft", "energy_above_hull_meV_per_atom": 0, "magnetic_order": "antiferromagnetic"}, "run_times": {"this_property": ["HSE06 single point (76 atoms, 4 k-points, spin-polarised): 63 s on 16 vCPUs (AMD EPYC).", "HSE06 DFPT permittivity and Born charges with their ground state (76 atoms, 4 k-points, further k-points of its own for the field's response, spin-polarised): 14 min on 32 vCPUs (Intel Xeon).", "Together these used 7.9 vCPU-hours."]}}